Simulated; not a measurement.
{"material": "amorphous Ti₃₀Nb₂₇Zr₂₄Si₁₉ oxide", "family": "optical oxide films and glasses", "design": {"base": "Nb", "second": "Ti", "second_percent": 30, "third": "Zr", "third_percent": 24, "fourth": "Si", "fourth_percent": 19}, "nominal_atomic_percent": {"Nb": 8.61, "O": 68.1, "Si": 6.06, "Ti": 9.57, "Zr": 7.66}, "method": "One cell of this glass, which learned potentials quenched from the melt and DFT then relaxed. One cell's values scatter about the glass's. Springs kept the hot anions from pairing. So fast a quench leaves more disorder than a real glass has, and the composition may really crystallise or unmix. VASP then calculated the cells in r²SCAN+rVV10 at one k-point, without spin. A learned potential proposes how the ions follow a strain or a field, and directions in which it slides are pinned. That can leave one cell's modulus a fifth too high. The moduli are Voigt's averages, an upper bound. Neighbours are counted within 1.32 times the cation's usual distance to its three nearest anions, and their means are over the cations. The mean bond length averages each kind of bond's median. The formation energy is from the elements' crystals and molecules, with no correction. The electrons' responses are plain r²SCAN's. The spectrum is of independent electrons on a finer mesh, with the empty bands raised by HSE06's shift. Tauc's line is fitted where α is 30,000 to 200,000 per cm, and no gap is given where it ends well below the cells' lowest transitions. The index is at 633 nm, from ε∞ in a finite field, with that spectrum's dispersion.", "check_against_measurements": {"summary": "Against measurements on dense films and bulk glasses of oxides and oxynitrides, this method's mean error, and its root-mean-square error in a change, were: density 1% low and 5% (45 cases); Young's modulus 18% low and 21% (29 cases); index 1% high and 3% (34 cases); dielectric constant κ 3% low and 37% (76 cases); Tauc gap 13% low and 23% (31 cases, and 1 with no value). Over amorphous materials of all sorts, they were 1% high and 2% for 50 bond lengths, and 1% high and 13% for 53 coordination numbers. No formation energy or thermal conductivity was compared.", "properties": {"density": {"bar": "met", "least_change_taken_as_resolved": "12%"}, "Young's modulus": {"bar": "missed, with an error in a change of 21% (23% among films), against a bar of 11% and 64% for predicting no change", "least_change_taken_as_resolved": "26%"}, "refractive index": {"bar": "missed, with an error in a change of 4.1% among films, against a bar of 3.5% and 19% for predicting no change", "least_change_taken_as_resolved": "7%"}, "dielectric constant κ": {"bar": "missed, with an error in a change of 37% (45% among films), against a bar of 15% and 90% for predicting no change", "least_change_taken_as_resolved": "57%"}, "Tauc gap": {"bar": "missed, with an error in a change of 23%, against a bar of 9% and 39% for predicting no change", "least_change_taken_as_resolved": "26%"}, "mean bond length": {"bar": "missed, with an error in a change of 2.7% among films, against a bar of 2% and 22% for predicting no change", "least_change_taken_as_resolved": "4%"}, "mean coordination number": {"bar": "missed, with an error in a change of 13% (15% among films), against a bar of 10% and 69% for predicting no change", "least_change_taken_as_resolved": "17%"}}}, "atoms_in_the_cell": {"Nb": 8, "O": 66, "Si": 6, "Ti": 10, "Zr": 7}, "density_g_per_cm3": 4.012, "youngs_modulus_gpa": 76.067, "mean_coordination": 5.484, "mean_bond_length_angstrom": 1.951, "formation_energy_ev_per_atom": -3.152, "bulk_modulus_gpa": 52.935, "shear_modulus_gpa": 30.173, "failures": [], "structure_from_the_learned_potential": {"cubic_cell_side_angstrom": 10.866, "positions_angstrom": {"Nb": [[4.249, 3.186, 2.591], [6.135, 3.45, 10.384], [4.822, 0.472, 4.356], [2.19, 2.564, 6.087], [2.753, 3.791, 9.047], [4.02, 9.708, 10.039], [5.399, 5.083, 5.601], [8.193, 7.152, 4.354]], "O": [[0.128, 2.264, 1.01], [2.49, 2.566, 2.34], [2.749, 8.451, 2.316], [3.538, 5.699, 5.467], [8.34, 10.496, 9.394], [7.012, 4.692, 0.648], [5.268, 7.461, 2.097], [0.761, 4.937, 8.96], [0.462, 1.481, 5.412], [7.355, 8.092, 8.392], [9.704, 4.005, 7.337], [9.756, 3.401, 9.924], [0.687, 7.149, 0.48], [4.874, 4.41, 3.826], [2.738, 6.808, 7.827], [10.271, 9.37, 10.771], [6.082, 10.043, 9.896], [2.553, 8.443, 10.14], [10.72, 0.941, 9.551], [2.367, 10.594, 4.385], [8.02, 7.65, 0.092], [3.251, 3.805, 7.167], [2.121, 10.776, 10.857], [1.06, 0.056, 2.223], [9.285, 8.787, 4.822], [5.893, 3.29, 6.01], [10.537, 8.84, 2.467], [9.029, 5.743, 9.104], [4.64, 3.9, 0.981], [4.579, 3.406, 9.286], [2.464, 0.752, 6.937], [0.971, 6.623, 5.965], [7.24, 5.096, 6.865], [6.137, 5.731, 9.359], [3.74, 0.375, 9.067], [9.41, 9.623, 7.254], [9.238, 3.254, 4.984], [4.984, 7.623, 10.382], [3.598, 2.049, 4.901], [6.564, 0.575, 4.839], [9.19, 6.723, 6.411], [3.329, 8.215, 5.816], [4.451, 10.323, 6.023], [1.131, 10.12, 8.352], [5.334, 6.713, 7.019], [4.509, 8.713, 8.266], [8.731, 1.322, 6.515], [4.854, 9.689, 3.472], [2.295, 2.404, 10.291], [1.421, 2.543, 8.025], [6.659, 6.044, 4.579], [7.845, 10.055, 1.472], [0.765, 9.22, 5.691], [1.186, 3.952, 5.282], [7.232, 3.016, 8.845], [5.142, 1.573, 2.757], [6.122, 1.723, 0.214], [10.845, 7.91, 8.421], [8.003, 7.57, 2.585], [3.155, 5.556, 9.794], [9.38, 0.47, 4.264], [4.483, 9.856, 1.002], [9.517, 5.872, 4.016], [6.631, 10.239, 7.285], [8.677, 1.467, 0.342], [6.797, 8.529, 5.415]], "Si": [[4.33, 8.762, 2.235], [2.603, 6.781, 6.208], [10.047, 1.996, 10.603], [10.057, 4.511, 8.842], [9.752, 1.747, 5.264], [7.121, 9.656, 8.701]], "Ti": [[7.543, 6.282, 8.218], [4.487, 6.787, 8.837], [5.243, 8.693, 6.536], [10.39, 8.104, 6.641], [1.888, 0.858, 8.866], [8.976, 8.669, 1.252], [7.335, 0.316, 0.14], [1.7, 1.446, 1.142], [2.477, 10.001, 6.007], [10.293, 9.93, 9.007]], "Zr": [[0.225, 10.178, 3.919], [10.385, 4.992, 5.57], [6.42, 6.659, 0.655], [1.3, 9.037, 1.044], [8.025, 10.224, 5.698], [1.347, 6.847, 9.578], [7.665, 3.086, 6.935]]}}, "structure_relaxed_by_dft": {"cubic_cell_side_angstrom": 10.849, "positions_angstrom": {"Nb": [[4.214, 3.139, 2.632], [6.111, 3.451, 10.391], [4.802, 0.46, 4.375], [2.194, 2.582, 6.068], [2.745, 3.811, 9.023], [4.011, 9.703, 10.04], [5.386, 5.056, 5.598], [8.159, 7.153, 4.323]], "O": [[0.11, 2.21, 1.021], [2.433, 2.605, 2.338], [2.73, 8.403, 2.336], [3.531, 5.688, 5.435], [8.333, 10.462, 9.398], [6.994, 4.703, 0.651], [5.256, 7.427, 2.121], [0.763, 4.942, 8.918], [0.481, 1.461, 5.368], [7.313, 8.079, 8.353], [9.688, 3.986, 7.308], [9.772, 3.409, 9.917], [0.652, 7.145, 0.481], [4.913, 4.364, 3.842], [2.738, 6.76, 7.816], [10.282, 9.391, 10.752], [6.068, 10.025, 9.888], [2.552, 8.422, 10.119], [10.709, 0.946, 9.515], [2.401, 10.574, 4.405], [8.046, 7.676, 0.046], [3.268, 3.821, 7.152], [2.141, 10.753, 10.817], [1.126, 0.044, 2.228], [9.279, 8.773, 4.812], [5.849, 3.253, 6.04], [10.516, 8.856, 2.462], [9.014, 5.736, 9.07], [4.636, 3.826, 1.02], [4.565, 3.429, 9.281], [2.493, 0.784, 6.917], [0.957, 6.616, 5.953], [7.223, 5.066, 6.834], [6.131, 5.723, 9.337], [3.756, 0.39, 9.039], [9.395, 9.609, 7.245], [9.241, 3.254, 4.932], [4.999, 7.624, 10.387], [3.595, 2.062, 4.856], [6.556, 0.59, 4.837], [9.149, 6.706, 6.392], [3.321, 8.203, 5.818], [4.445, 10.308, 6.052], [1.147, 10.121, 8.306], [5.324, 6.698, 7.022], [4.498, 8.692, 8.271], [8.746, 1.325, 6.492], [4.839, 9.646, 3.507], [2.271, 2.416, 10.264], [1.416, 2.562, 7.99], [6.645, 6.042, 4.58], [7.828, 10.049, 1.483], [0.768, 9.214, 5.686], [1.188, 3.954, 5.272], [7.226, 2.995, 8.858], [5.074, 1.5, 2.725], [6.076, 1.706, 0.209], [10.824, 7.918, 8.404], [7.958, 7.562, 2.539], [3.144, 5.566, 9.828], [9.364, 0.471, 4.233], [4.465, 9.815, 1.026], [9.489, 5.885, 3.978], [6.632, 10.242, 7.278], [8.635, 1.478, 0.314], [6.791, 8.518, 5.414]], "Si": [[4.314, 8.724, 2.267], [2.596, 6.76, 6.196], [10.025, 1.987, 10.578], [10.043, 4.5, 8.81], [9.748, 1.748, 5.226], [7.111, 9.64, 8.694]], "Ti": [[7.53, 6.269, 8.18], [4.487, 6.765, 8.861], [5.241, 8.667, 6.54], [10.366, 8.083, 6.611], [1.908, 0.868, 8.839], [8.978, 8.68, 1.236], [7.296, 0.321, 0.157], [1.708, 1.449, 1.134], [2.474, 9.989, 6.035], [10.282, 9.921, 8.981]], "Zr": [[0.249, 10.187, 3.922], [10.344, 4.977, 5.524], [6.463, 6.685, 0.686], [1.313, 9.015, 1.053], [8.017, 10.223, 5.686], [1.338, 6.843, 9.566], [7.625, 3.049, 6.951]]}}, "run_times": ["melt and quench on the learned potential PET-MAD-S 1.6 (with VASP's single points, to correct its pressure), 6 runs (97 to 104 atoms): 5,462 to 17,309 s each on 4 vCPUs (AMD EPYC).", "r²SCAN+rVV10 relaxation in VASP, 6 runs (97 to 104 atoms): 534 to 2,721 s each on 16 vCPUs (AMD EPYC).", "r²SCAN response to a field in VASP, 4 runs (97 to 101 atoms): 1,166 to 2,088 s each on 16 vCPUs (AMD EPYC, Intel Xeon).", "r²SCAN+rVV10 force constants in VASP, 4 runs (97 to 101 atoms): 811 to 1,430 s each on 16 vCPUs (AMD EPYC, Intel Xeon).", "r²SCAN+rVV10 elastic constants in VASP, 6 runs (97 to 104 atoms): 1,027 to 1,699 s each on 16 vCPUs (AMD EPYC, Intel Xeon).", "HSE06 levels in VASP, 4 runs (97 to 101 atoms): 154 to 301 s each on 16 vCPUs (AMD EPYC, Intel Xeon).", "r²SCAN optical spectrum in VASP, 4 runs (97 to 101 atoms): 582 to 1,191 s each on 16 vCPUs (AMD EPYC).", "r²SCAN response to a field in VASP (again, by damped steps, as the Born charges had missed their sum rule) (101 atoms): 4,948 s on 16 vCPUs (AMD EPYC)."]}